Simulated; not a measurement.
{"formula": "Co3RuAl4", "space_group": "P4/mmm", "property": "relaxed structure and formation energy", "method": {"name": "r²SCAN", "program": "dft", "known_error": "On magnetic metals in our tests, it missed measured formation enthalpies by 0.08 eV per atom and volumes by 2% on average. Its competing phases and elements may have used one too. Put on one zero, their energies agreed within 0.13 meV per atom in nine of ten, but about one magnetic run in fifty ended in another state."}, "notes": ["A learned potential took the relaxation's first steps, and DFT finished it. No distortion of lower symmetry was looked for, except any that an order of spins or orbitals brings, so the crystal may be unstable against one.", "The hull is built from a list of measured and predicted phases of these elements, in the same method. Most of those were relaxed by a learned potential and then loosely by DFT, which in a few left the potential's cell as it was.", "In our tests the cohesive energies of 22 transition metals missed by 0.4 eV per atom on average, and a compound carries its elements' errors in proportion.", "The states at the Fermi level are averaged over about 0.1 eV.", "A label such as Co1 counts that element's sites, in the structure's order.", "The formation energy is relative to ferromagnetic fcc Co (lower in r²SCAN than its usual form), hcp Ru and fcc Al.", "Our list of phases has no other structure of this formula, so none was compared.", "r²SCAN puts the magnetic metals Cr, Fe and Co too low in energy beside many of their compounds, so one that has been made can seem unstable, most of all where that element is among its competing phases. In our tests, the formation energies of CoSb, Co₂P, Zr₂Co, HfCo₂, FeGe, FeSi and Cr₃Si lay about 0.1 to 0.2 eV per atom above measured ones, but those of Pt's alloys with Cr or Fe (CrPt₃, FePt, FePt₃ and Fe₃Pt) lay about as far below.", "r²SCAN can give a metal moments that are too large, or that the real one lacks, and can choose the wrong order."], "caution": "Some of these results are doubtful; see the notes after them.", "structure": {"cell": {"a": 2.887, "c": 11.433}, "sites": [["Co", "1a", 0, 0, 0], ["Co", "2g", 0, 0, 0.2428], ["Ru", "1b", 0, 0, 0.5], ["Al", "2h", 0.5, 0.5, 0.1227], ["Al", "2h", 0.5, 0.5, 0.3679]], "relaxed_in": "r²SCAN", "before_relaxation": {"source": "a calculated one from the Alexandria database", "space_group": "P4/mmm", "cell": {"a": 2.903, "c": 11.542}, "sites": [["Co", "1a", 0, 0, 0], ["Co", "2g", 0, 0, 0.2427], ["Ru", "1b", 0, 0, 0.5], ["Al", "2h", 0.5, 0.5, 0.1228], ["Al", "2h", 0.5, 0.5, 0.369]]}}, "values": {"formation_energy_eV_per_atom": -0.574, "energy_above_hull_meV_per_atom": 16, "cohesive_energy_eV_per_atom": 4.93, "band_gap_eV": 0.0, "states_at_fermi_level_per_eV_per_atom": 0.24, "unenhanced_sommerfeld_coefficient_mJ_per_K2_per_mol_of_atoms": 0.57, "density_g_per_cm3": 6.72, "volume_Å3_per_atom": 11.91, "magnetic_order": "antiferromagnetic", "kind_of_order_is_decided_in_this_method": true, "net_moment_μB_per_formula_unit": 0.0, "dimensions_of_bonding": 3, "is_polar": false, "nearest_neighbours_Å": {"Co–Al": 2.46, "Ru–Al": 2.54}, "neighbours": {"Co1": "8 Al at 2.48 Å and 6 Co (2 at 2.78 and 4 at 2.89 Å)", "Co2": "8 Al (4 at 2.46 and 4 at 2.49 Å), 5 Co (1 at 2.78 and 4 at 2.89 Å) and 1 Ru at 2.94 Å", "Ru": "8 Al at 2.54 Å, 4 Ru at 2.89 Å and 2 Co at 2.94 Å", "Al1": "8 Co (4 at 2.46 and 4 at 2.48 Å) and 6 Al (1 at 2.80, 1 at 2.81 and 4 at 2.89 Å)", "Al2": "4 Co at 2.49 Å, 4 Ru at 2.54 Å and 5 Al (1 at 2.80 and 4 at 2.89 Å)"}, "lowest_mixture_of_other_formulas": [{"formula": "Co5RuAl6", "space_group": "Cmmm", "share_of_atoms": 0.75, "formation_energy_eV_per_atom": -0.573, "structure_is_from": "Alexandria"}, {"formula": "CoRuAl2", "space_group": "Fm-3m", "share_of_atoms": 0.25, "formation_energy_eV_per_atom": -0.642, "structure_is_from": "the Materials Project"}], "energy_above_that_mixture_meV_per_atom": 16}, "notes_on_the_results": {"notes": ["The relaxed crystal is itself among the listed phases, one from Alexandria.", "In its magnetic order, a distortion strains the crystal by up to 0.9%, which is averaged out in the structure that is given.", "Its electrons could fill whole bands, but these overlap the next by at least 1.24 eV."]}, "run_times": {"relaxation_and_ground_state": ["The learned potential PET-OMat, first guess at the structure, which DFT may not use (8 atoms): 7 s on 4 vCPUs (Intel Xeon).", "r²SCAN single point, 9 runs: from 9 s (8 atoms, 484 k-points, light settings) to 37 s (16 atoms, 242 k-points, spin-polarised, light settings) on 4 vCPUs (AMD EPYC), summing to 3.2 min.", "r²SCAN single point, 6 runs (16 atoms, spin-polarised): from 9 s (256 k-points, light settings) to 29 s (486 k-points) on 16 vCPUs (AMD EPYC), summing to 1.7 min.", "r²SCAN relaxation, 5 runs (spin-polarised): from 13 s (8 atoms, 392 k-points, 5 steps) to 26 s (16 atoms, 432 k-points, 5 steps) on 16 vCPUs (AMD EPYC), summing to 1.8 min.", "r²SCAN single point, 4 runs (16 atoms, 256 k-points, spin-polarised, light settings): 66 to 87 s each on 4 vCPUs (AMD EPYC), summing to 5.1 min.", "r²SCAN single point with band energies (16 atoms, 432 k-points, bands at 228 k-points, spin-polarised): 31 s on 16 vCPUs (AMD EPYC).", "Together these used 97 vCPU-minutes."]}}